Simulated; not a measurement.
{"formula": "Mg2Ni2In", "space_group": "C2/c", "property": "Bader charges", "method": {"name": "r²SCAN, with Bader's analysis of the density", "program": "our DFT code", "known_error": "In our tests on over 100 crystals, our DFT code's and VASP's mean charges of an element differed by 0.01 e in the median, and by about 0.3 e at most, in perchlorates, where our DFT code's match a calculation with all the electrons."}, "notes": ["A Bader charge is not an oxidation state: in a salt it's usually smaller, and in an alloy it also counts how the atoms share the space.", "Our own script averages the atoms' charges, and gives any maximum of the density on a bond between two like atoms of a non-metal or metalloid to those atoms.", "Electrons between the atoms, as in an electride, count as an atom's unless the density has a maximum there."], "structure": {"cell": {"a": 9.232, "b": 4.999, "c": 7.441, "beta": 106.03}, "sites": [["Mg", "8f", 0.1561, 0.1577, 0.1514], ["Ni", "8f", 0.1377, 0.347, 0.5], ["In", "4e", 0, 0.6787, 0.25]], "relaxed_in": "r²SCAN", "starting_structure": "a calculated one from the Alexandria database"}, "values": {"mean_charges_e": {"Mg": 1.55, "Ni": -1.28, "In": -0.54}, "mean_basin_volumes_Å3": {"Mg": 6.4, "Ni": 22.2, "In": 25.3}}, "ground_state": {"method": "r²SCAN", "program": "our DFT code", "energy_above_hull_meV_per_atom": 53, "magnetic_order": "none"}, "run_times": {"this_property": ["Our DFT code, r²SCAN single point with Bader charges (10 atoms, 576 k-points): 20 s on 16 vCPUs (AMD EPYC)."]}}